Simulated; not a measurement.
{"formula": "ZnBe3Te4", "space_group": "P-43m", "property": "point defect", "of": {"defect": "Al on Be's site"}, "method": {"name": "DD-RSH-CAM supercell at one k-point, with the atoms held where r²SCAN left them after a search in PBEsol, and corrected for its size", "program": "VASP 6.6.1, with our DFT code for the band gap and the permittivities, and pydefect 0.10.1 for the correction", "known_error": "Seventeen donors' levels were 0.19 eV from measured ones on average, but the six deeper than 0.1 eV were 0.4 off and the worst 1.7."}, "notes": ["Charges from +1 to −1 were calculated, in a supercell of 48 atoms whose images lie 10.0 Å apart. There, at one mean-value k-point, away from Γ, VASP relaxed nine defect structures with PBEsol, and then, with r²SCAN, the best at each charge that the defect held. A relaxation stops, often at its first step in the second functional, once it is predicted to gain under 4 meV more in the first or 8 meV in the second, and that gain is counted. One that runs out of steps may have up to 50 meV left. The size correction (after Kumagai and Oba) uses a static permittivity of 8.8.", "Only the nearest neighbours are listed, so longer bonds may be left out.", "The remaining notes are on the crystal's structure and ground state.", "The gap in r²SCAN is typically 20 to 30% too narrow, by our tests.", "With spin–orbit coupling a gap in r²SCAN is usually too narrow, so it needn't be nearer the real one than the gap without."], "values": {"host_band_gap_eV": 3.01, "stable_charges": [1, -1], "transition_levels": [{"charges": "+1/-1", "above_valence_band_eV": 2.55, "below_conduction_band_eV": 0.46}]}, "structure": {"cell": {"a": 5.777}, "sites": [["Zn", "1a", 0, 0, 0], ["Be", "3c", 0, 0.5, 0.5], ["Te", "4e", 0.2595, 0.2595, 0.2595]], "relaxed_in": "r²SCAN", "starting_structure": "a calculated one, made by putting other elements into a structure from the Materials Project or the Crystallography Open Database and relaxing it with the learned potential PET-OMat"}, "ground_state": {"method": "r²SCAN", "program": "our DFT code", "energy_above_hull_meV_per_atom": 17, "magnetic_order": "none"}, "notes_on_the_results": {"notes": ["VASP then ran DD-RSH-CAM on three of the defect's structures and on the perfect cell, with the atoms held. Those are the states that were stable in r²SCAN or might become so, and the hybrid hasn't tested any other charge. The valence-band top is the perfect cell's highest level, moved by r²SCAN's step from its k-point to the true top, and the gap of 3.0 eV is DD-RSH-CAM's by our DFT code. These values leave out spin–orbit coupling, which narrows the ground state's gap by 0.28 eV. DD-RSH-CAM's share of exact exchange falls from 100% at short range to 14% at long range, which is the inverse of the crystal's electronic permittivity, and is half way between at 0.4 Å.", "As the Fermi level rises through the gap, the defect's charge goes from +1 to −1. (+1/−1) lies 2.55 eV above the valence-band top and 0.46 eV below the conduction-band bottom. It takes more than one electron at once (negative U), and there the charge 0 lies 0.36 eV higher.", "Counting from the valence-band top, the study from r²SCAN's energies, in HSE06's gap of 2.7 eV, has (+1/−1) at 2.43 eV. That puts (+1/−1) 0.28 eV below HSE06's conduction-band bottom.", "At a charge of +1, it has 4 Te at 2.60 Å, where Be had 4 Te at 2.47 Å. At a charge of −1, it has 3 Te at 2.70 to 2.78 Å, 2 Be at 2.71 to 2.82 Å and 1 Zn at 2.82 Å, where Be had 4 Te at 2.47 Å (of which 1 Te is now 4.26 Å away), and lies 1.8 Å off the site."]}, "run_times": {"this_property": ["Our DFT code, r²SCAN DFPT permittivity and Born charges with their ground state (8 atoms, 5×5×5 k-mesh, further k-points of its own for the field's response): 22 s on 4 vCPUs (AMD EPYC).", "Our DFT code, RPA@r²SCAN dielectric matrix at one q-point with its ground state (8 atoms, 4 k-points, 804 empty bands, 150 eV screening cutoff): 13 s on 16 vCPUs (AMD EPYC).", "Our DFT code, DD-RSH-CAM single point (8 atoms, 54 k-points): 21 s on 16 vCPUs (AMD EPYC).", "Our DFT code, r²SCAN single point (8 atoms, 54 k-points): 6 s on 4 vCPUs (AMD EPYC).", "Our DFT code, HSE06 single point (8 atoms, 54 k-points): 15 s on 16 vCPUs (AMD EPYC).", "Our DFT code, r²SCAN single point with band energies (8 atoms, 5×5×5 k-mesh, bands at 4 k-points): 8 s on 4 vCPUs (AMD EPYC).", "Our DFT code, r²SCAN DFPT Γ-point phonons, permittivity and Born charges with their ground state (8 atoms, 5×5×5 k-mesh, further k-points of its own for the field's response): 18 s on 16 vCPUs (AMD EPYC).", "pydefect, finite-size charge corrections, 13 runs: 1 to 3 s each on 4 vCPUs (AMD EPYC), summing to 26 s.", "Its runs, timed or not, include those on the perfect crystal, and the semilocal search for the defect's structures."]}}